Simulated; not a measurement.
{"formula": "ScV2O6", "space_group": "Cm", "property": "quasiparticle band gap", "method": {"name": "G₀W₀ from r²SCAN, without phonons or spin–orbit coupling, but for the values that name the coupling", "program": "VASP 6.6.1", "known_error": "In our tests on 16 magnetic insulators of 3d metals, G₀W₀ from r²SCAN missed the measured gap, mostly an optical one, by 0.35 eV on average and by 1.1 at worst, and was usually too narrow. Our tests of G₀W₀ on magnets broadened the response by 0.4 eV, and not by 0.1 as here, and didn't use VASP's spectral method."}, "notes": ["The d orbitals of V are filled as in the ground state, but neither r²SCAN nor G₀W₀ has a U.", "Whether the gap is direct is judged in the zone of the magnetic cell, which is twice as large as the crystal's primitive cell and folds its bands.", "VASP gives the quasiparticle levels, in the ground state's magnetic order, and our own scripts extrapolate them in k-points and basis and interpolate them between k-points.", "The remaining notes are on the crystal's structure and ground state.", "r²SCAN+U can choose the wrong magnetic order, or give one to a crystal that really has none.", "A U can give moments to a compound with one d electron that really has none, as it does the metal SrVO₃, and VO₂, whose ions really pair."], "caution": "Some of these results are doubtful; see the notes after them.", "values": {"band_gap_eV": 1.17, "gap_type": "direct, or nearly so", "least_direct_gap_eV": 1.17, "numerical_error_eV": 0.17, "band_gap_with_spin_orbit_eV": 1.14, "band_gap_in_r²SCAN_eV": 0.6, "quasiparticle_weight_at_valence_top": 0.59, "quasiparticle_weight_at_conduction_bottom": 0.62}, "structure": {"cell": {"a": 9.473, "b": 3.617, "c": 6.552, "beta": 115.88}, "sites": [["Sc", "2a", 0, 0, 0], ["V", "2a", 0.1463, 0, 0.6026], ["V", "2a", 0.7835, 0, 0.3406], ["O", "2a", 0.2289, 0, 0.3635], ["O", "2a", 0.304, 0, 0.8501], ["O", "2a", 0.6087, 0, 0.0609], ["O", "2a", 0.6545, 0, 0.5391], ["O", "2a", 0.9271, 0, 0.2522], ["O", "2a", 0.9847, 0, 0.6646]], "relaxed_in": "r²SCAN+U (U = 1 eV on V)", "starting_structure": "a calculated one from the Alexandria database"}, "ground_state": {"method": "r²SCAN+U", "program": "our DFT code", "energy_above_hull_meV_per_atom": 54, "band_gap_eV": 0.99, "magnetic_order": "antiferromagnetic"}, "notes_on_the_results": {"notes": ["Other k-points, in another valley or along a flat band, lie so near an edge in energy that whether the gap is direct is too close to tell.", "By their charge within the atoms' spheres, at the nearest k-points that were calculated, the states at the top are 73% V d and 14% O p, and those at the bottom 75% V d and 11% O p. In these runs r²SCAN's own gap is 0.60 eV. The electrons' permittivity ε∞, in the RPA on r²SCAN's orbitals, is 6.7 on the finest mesh, and 6.4 on the one before. The quasiparticles' weights Z are 0.59 at the top and 0.62 at the bottom.", "Convergence: meshes of 8 and 12 k-points, with the screening and the empty bands cut off at 100 eV, put the two edge states 1.29 eV apart. Extrapolating the mesh changes that by −0.02 eV, and extrapolating the basis by −0.10 eV. These steps are numerical, and only their sum is G₀W₀'s gap. The basis's effect was found on a coarse mesh, in the chemical cell with parallel spins, with cutoffs of up to 400 eV, and carried to these states by a fit on their orbitals. The gap's numerical error is about ±0.17 eV, mostly from the basis.", "With spin–orbit coupling and the spins along c, the gap is 1.14 eV. The shifts are those of like states in self-consistent r²SCAN+U, at the edges' k-points and others near them in energy. That run has a U of 4 eV, starts from the collinear filling of the d orbitals, and tries no other.", "With a weight Z as low as 0.59 the one-step correction is unreliable, which the numerical error doesn't cover.", "The main G₀W₀ runs broaden the response by 0.1 eV, on 512 frequencies, and find the self-energy by VASP's spectral method, with their GW step on an unpatched build. Those for the basis's effect, of which only the differences are used, broaden it by 0.4 eV, on 128, without that method. The numerical error has no term for either broadening, which can leave the gap too wide where the starting gap is narrow.", "The numerical error leaves out that of the integral over frequency in the basis's runs, which is least accurate for empty d levels."]}, "run_times": {"this_property": ["Our DFT code, r²SCAN+U single point with band energies (18 atoms, 200 k-points, bands at 5 k-points, spin-polarised): 19 s on 16 vCPUs (AMD EPYC)."]}}